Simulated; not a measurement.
{"formula": "Fr2EuF4", "space_group": "I4/mmm", "property": "magnetic ordering temperature, exchange couplings and magnons", "method": {"name": "r²SCAN+U (U = 5.4 eV on Eu) linear response, with a classical Monte Carlo", "program": "The DFT code and UppASD 6.0.2"}, "notes": ["These values belong to the calculated collinear order, which may well not be the real one, and another order would have others.", "The spins are turned slightly, with all the electrons free to relax, and the energy is mapped on E = −Σ J e·e over pairs of unit vectors, so a positive J favours parallel spins.", "The Curie–Weiss temperature is much rougher than an ordering temperature, and can have the wrong sign where couplings compete.", "A coupling's neighbours are the number of such pairs that an atom of its first site has, on average.", "The values leave out spin–orbit coupling.", "The remaining notes are on the crystal's structure and ground state.", "Nearly all the compounds of Fr from which the hull is built are copies of like elements' compounds, so a missing competing phase is likelier than usual.", "r²SCAN can make the volume of a compound of divalent Eu 5% too small.", "r²SCAN can choose the wrong magnetic order in a metal."], "caution": "The crystal's structure or ground state is in some doubt; see the notes after the results.", "structure": {"cell": {"a": 4.767, "c": 15.355}, "sites": [["Fr", "4e", 0, 0, 0.35], ["Eu", "2a", 0, 0, 0], ["F", "4c", 0, 0.5, 0], ["F", "4e", 0, 0, 0.1559]], "relaxed_in": "r²SCAN", "starting_structure": "a guess, made by putting other elements into another crystal's structure, with its cell estimated from like compounds, by learned potentials and a fit to DFT's volumes"}, "values": {"curie_temperature_K": 1.4, "mean_field_temperature_K": 2.6, "curie_weiss_temperature_K": 2.6, "model_keeps_the_order": true, "magnon_bandwidth_meV": 0.37, "spin_wave_stiffness_meV_Å2": 0.42, "exchange_stiffness_pJ_per_m": 0.01, "mean_spins_with_what_they_induce_μB": {"Eu": 7.0}, "chief_couplings": [{"pair": "Eu–Eu", "distance_Å": 4.77, "neighbours": 4, "J_meV": 0.16}]}, "ground_state": {"method": "r²SCAN", "program": "dft", "energy_above_hull_meV_per_atom": 2, "magnetic_order": "ferromagnetic", "kind_of_order_is_decided_in_this_method": false}, "notes_on_the_results": {"notes": ["Europium's couplings are weak, so they can be sensitive to the PAW data, to the U, and to the orbitals on which that acts, which here are orthogonalised pseudo-atomic ones.", "In this calculation it is an insulator.", "All of one atom's couplings add up to: Eu +0.66 meV. The model fades them out between 7 and 14 Å, and each sum is of the faded ones, though the chief couplings are given whole.", "In the model this order is stable against every small turn, so no spiral, canting or other order lies lower.", "The magnons are from linear spin-wave theory without anisotropy. Their stiffness is the geometric mean of three principal values that run from 0.06 to 1.1 meV Å².", "The response is on a k-mesh of 147 points, with a smearing of 0.05 eV.", "The remaining notes are on the crystal's structure and ground state.", "The magnetic order is undecided, since the lowest states are too close to rank with confidence.", "r²SCAN puts europium's filled 4f states too high, which often closes a gap, and then makes its magnetic order unreliable. In that functional the crystal's electrons nearly fill whole bands, so the real one may well be a semiconductor."]}, "run_times": {"this_property": ["r²SCAN+U single point (7 atoms, 100 k-points, spin-polarised, light settings): 19 s on 4 vCPUs (Intel Xeon).", "r²SCAN+U single point with exchange couplings (7 atoms, 147 k-points, spin-polarised): 3.0 min on 4 vCPUs (Intel Xeon).", "UppASD, classical Heisenberg Monte Carlo temperature scan with the model's ground state and spin waves (1 spin and 28 couplings per cell, supercells of some thousands of spins): 71 s on 2 vCPUs (Intel Xeon).", "Together these used 16 vCPU-minutes."]}}